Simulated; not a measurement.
{"formula": "MgS2O7", "space_group": "P-1", "property": "elastic stiffness", "method": {"name": "r²SCAN, from the stresses under strains of about 1% with the atoms relaxed, at 0 K", "program": "dft", "known_error": "In our tests of r²SCAN on semiconductors and insulators without moments, the bulk modulus was typically 6% from the measured one (167 crystals), and the shear modulus 4%, mostly too high (57)."}, "notes": ["The constants are the independent ones, in Voigt's notation, with x along a and y in the plane of a and b.", "The first three moduli are a polycrystal's, as Hill's means of Reuss's and Voigt's bounds, and they give the sound speeds and the Debye temperature. The hydrostatic bulk modulus is a single crystal's, in the limit of zero pressure. The minimum conductivity is Cahill's estimate of what vibrations alone would carry in the same solid fully disordered, at high temperature, and isn't the crystal's.", "An elastically stable crystal can still have unstable vibrations.", "The remaining notes are on the crystal's structure and ground state.", "The gap in r²SCAN is typically 20 to 30% too narrow, by our tests."], "caution": "Some of these results are doubtful; see the notes after them.", "values": {"bulk_modulus_GPa": 37.4, "shear_modulus_GPa": 21.7, "young_modulus_GPa": 54.4, "poisson_ratio": 0.26, "elastically_stable": true, "elastic_constants_GPa": {"C11": 91.4, "C12": 24.1, "C13": 23.7, "C22": 70.3, "C23": 33.8, "C33": 62.6, "C44": 27.0, "C55": 34.8, "C66": 18.1, "C14": -1.1, "C15": 0.7, "C16": -11.6, "C24": -2.1, "C25": 2.9, "C26": -7.3, "C34": -3.2, "C35": -4.4, "C36": -15.5, "C45": -9.7, "C46": -7.9, "C56": 7.7}, "density_g_per_cm3": 2.47, "hydrostatic_bulk_modulus_GPa": 31.7, "bulk_modulus_bounds_GPa": [31.7, 43.1], "shear_modulus_bounds_GPa": [17.8, 25.5], "universal_anisotropy_index": 2.5, "bulk_over_shear_modulus": 1.73, "young_moduli_along_x_y_z_GPa": [76.6, 49.6, 35.0], "linear_compressibilities_along_x_y_z_per_TPa": [8.57, 6.68, 16.3], "longitudinal_sound_speed_km_per_s": 5.18, "transverse_sound_speed_km_per_s": 2.96, "mean_sound_speed_km_per_s": 3.29, "debye_temperature_K": 412, "minimum_lattice_thermal_conductivity_W_per_m_K": 1.1}, "structure": {"cell": {"a": 4.911, "b": 6.982, "c": 8.237, "alpha": 92.44, "beta": 94.7, "gamma": 105.99}, "sites": [["Mg", "1a", 0, 0, 0], ["Mg", "1h", 0.5, 0.5, 0.5], ["S", "2i", 0.0043, 0.643, 0.2662], ["S", "2i", 0.3685, 0.7505, 0.811], ["O", "2i", 0.0884, 0.8077, 0.1646], ["O", "2i", 0.1578, 0.3212, 0.6025], ["O", "2i", 0.1584, 0.8591, 0.8199], ["O", "2i", 0.2169, 0.5243, 0.8622], ["O", "2i", 0.2328, 0.558, 0.3148], ["O", "2i", 0.3974, 0.1893, 0.063], ["O", "2i", 0.4467, 0.7294, 0.647]], "relaxed_in": "r²SCAN", "starting_structure": "a calculated one from the Materials Project"}, "ground_state": {"method": "r²SCAN", "program": "dft", "energy_above_hull_meV_per_atom": 0, "magnetic_order": "none"}, "notes_on_the_results": {"notes": ["The crystal is so anisotropic that its polycrystal's moduli are only a rough guide."]}, "run_times": {"this_property": ["r²SCAN relaxation in a fixed cell for the elastic constants, 13 runs (20 atoms, 72 k-points): from 27 s (7 steps) to 88 s (9 steps) on 16 vCPUs, summing to 10 min."]}}